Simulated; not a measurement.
{"formula": "SrFeCoGe2", "space_group": "I-4m2", "property": "surface energy and work function", "of": {"face": "(1 0 3)", "terminations": ["Fe, with Ge at 0.44 Å beneath it as cut", "Co, with Ge at 0.44 Å beneath it as cut"]}, "method": {"name": "r²SCAN on a slab", "program": "dft", "known_error": "In our r²SCAN tests on four faces of Fe and Ni, work functions were 0.25 to 1.0 eV too low, and Fe's mean surface energy matched measurement; other magnets' are untested."}, "notes": ["The slab was started in the crystal's magnetic order, and no other was tried at the face.", "The surface stress is rough: in our test on one face of a metal, it went from 0.8 to 1.9 N/m with the mesh and the thickness.", "The moments are sizes, for each element's outermost atoms, however deep those lie. Each is within a sphere whose radius is about 0.4 of its atom's shortest bond, so a change in that bond at the face changes the value by that alone.", "The cut breaks 11.7 Sr–Ge (3.27 to 3.30 Å), 8.8 Sr–Co (3.37 Å), 8.8 Sr–Fe (3.37 Å), 5.9 Fe–Co (2.92 to 2.96 Å), 2.9 Co–Ge (2.40 Å) and 2.9 Fe–Ge (2.40 Å) bonds per nm², for the two new faces together.", "The slab's two sides differ, so its energy and stress are their means, and any pair of numbers is in the order of the terminations.", "The slab is bare and stoichiometric. A learned potential (PET-OMat) chose its cut and starting positions, from which r²SCAN relaxed it, with its middle held. A reconstruction may have been missed, and no other thickness was tried.", "The remaining notes are on the crystal's structure and ground state.", "r²SCAN puts the magnetic metals Cr, Fe and Co too low in energy beside many of their compounds, so one that has been made can seem unstable, most of all where that element is among its competing phases.", "r²SCAN can give a metal moments that are too large, or that the real one lacks, and can choose the wrong order."], "caution": "The crystal's structure or ground state is in some doubt; see the notes after the results.", "structure": {"cell": {"a": 4.163, "c": 10.591}, "sites": [["Sr", "2a", 0, 0, 0], ["Fe", "2c", 0, 0.5, 0.25], ["Co", "2d", 0, 0.5, 0.75], ["Ge", "4e", 0, 0, 0.3622]], "relaxed_in": "r²SCAN", "starting_structure": "a calculated one from the Alexandria database", "slab": {"atoms": 40, "thickness_A": 10.8, "surface_cell": {"a": 8.33, "b": 8.43, "gamma": 76.3}}}, "values": {"mean_surface_energy_J_per_m2": 0.94, "work_function_eV": [3.56, 3.81], "mean_tensile_surface_stress_averaged_over_directions_N_per_m": 0.0, "outer_atoms_move_out_from_slab_middle_A": [{"Fe": -0.33}, {"Co": -0.43}], "moment_within_spheres_of_topmost_atoms_μB": [{"Fe": 2.76, "Co": 1.64}, {"Fe": 2.62, "Co": 1.77}], "their_moment_within_spheres_in_the_crystal_μB": [{"Fe": 2.56, "Co": 1.34}, {"Fe": 2.56, "Co": 1.34}]}, "ground_state": {"method": "r²SCAN", "program": "dft", "energy_above_hull_meV_per_atom": 142, "magnetic_order": "antiferromagnetic"}, "notes_on_the_results": {"notes": ["Another cut of this face gives 1.03 J/m², as the mean of its two sides.", "The remaining notes are on the crystal's structure and ground state.", "In its magnetic order, a distortion strains the crystal by up to 0.7%, which is averaged out in the structure that is given."]}, "run_times": {"this_property": ["The learned potential PET-OMat, first guess at the structure, which DFT may not use (10 atoms): 8 s on 4 vCPUs (AMD EPYC).", "The learned potential PET-OMat, screening and relaxations of candidate slabs, 3 runs (at most 96 atoms): from 63 s (1 face) to 2.8 min (12 faces) on 16 vCPUs (AMD EPYC), summing to 6.2 min.", "r²SCAN relaxation in a fixed cell, 4 runs (spin-polarised, cell with vacuum): from 2.1 min (30 atoms, 30 k-points, 6 steps) to 6.4 min (40 atoms, 25 k-points, 7 steps) on 16 vCPUs, summing to 14 min.", "r²SCAN relaxation in a fixed cell (80 atoms, 15 k-points, spin-polarised, cell with vacuum, 8 steps): 24 min on 32 vCPUs (Intel Xeon).", "r²SCAN single point, 9 runs (spin-polarised): from 2.2 min (10 atoms, 1,300 k-points) to 30 min (80 atoms, 28 k-points, cell with vacuum) on 16 vCPUs (Intel Xeon), summing to 82 min.", "Together these used 40 vCPU-hours.", "These runs were for 5 cuts of its faces together."]}}